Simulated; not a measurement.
{"formula": "Sr2ZnGe2OS6", "space_group": "P-42_1m", "property": "phonon spectrum", "method": {"name": "harmonic phonons by finite displacements in r²SCAN", "program": "The DFT code for the forces and phonopy 4.13 for the interpolation, with our own scripts for the force constants and sums", "known_error": "In our tests of r²SCAN on insulators without moments, the highest optical frequency at Γ, without any longitudinal shift, was typically 1.3% from the measured one (91 crystals) and the entropy at 298 K 1.2% (62), with nine in ten within about 6 and 4%, but one soft polar mode was 30% too low."}, "notes": ["The force constants are from frozen waves at 6 distinct wavevectors, on a superlattice that is at least 12 Å across.", "The LO–TO splitting is from Born charges and ε∞ found by perturbation theory with r²SCAN.", "The optical frequencies at Γ are without the shift of the longitudinal modes.", "The sums over the modes are given whether or not the crystal survives to each temperature, and leave out anharmonicity and thermal expansion.", "An instability between the calculated wavevectors could be missed, as could a weak one to a uniform strain.", "The Debye temperature is that of a Debye spectrum with the same mean frequency, and can lie far from the usual one, which rests on the sound waves.", "The dispersion's lines are in the reciprocal axes of the conventional cell, and run from Γ up to the wave that doubles the primitive cell. A point with * is interpolated, which is least sure for the lowest branches, and can make a real mode imaginary. At ζ = 0 the longitudinal modes have their shift for that direction.", "The remaining notes are on the crystal's structure and ground state.", "The gap in r²SCAN is typically 20 to 30% too narrow, by our tests."], "values": {"has_imaginary_modes": false, "highest_frequency_cm-1": 703, "optical_frequencies_at_gamma_cm-1": [61, 61, 63, 76, 80, 80, 84, 84, 92, 96, 96, 104, 108, 108, 109, 119, 119, 129, 130, 135, 135, 136, 144, 144, 144, 149, 157, 157, 162, 164, 164, 180, 180, 182, 183, 190, 191, 197, 200, 219, 219, 257, 264, 268, 268, 282, 292, 292, 292, 301, 304, 304, 317, 367, 367, 379, 379, 391, 393, 395, 421, 421, 422, 429, 429, 446, 447, 686, 686], "highest_longitudinal_frequency_at_gamma_cm-1": 703, "frequencies_at_zone_boundary_cm-1": {"X": [44, 44, 44, 44, 70, 70, 74, 74, 80, 80, 89, 89, 96, 96, 102, 102, 113, 113, 119, 119, 121, 121, 130, 130, 142, 142, 149, 149, 155, 155, 158, 158, 169, 169, 174, 174, 184, 184, 191, 191, 197, 197, 230, 230, 259, 259, 274, 274, 284, 284, 293, 293, 304, 304, 311, 311, 371, 371, 383, 383, 394, 394, 412, 412, 420, 420, 435, 435, 445, 445, 696, 696], "M": [52, 52, 57, 57, 61, 61, 61, 61, 93, 93, 95, 95, 102, 102, 104, 104, 113, 113, 116, 116, 118, 118, 134, 134, 136, 136, 144, 144, 150, 150, 164, 164, 165, 165, 172, 172, 186, 186, 197, 197, 204, 204, 217, 217, 261, 261, 279, 279, 282, 282, 292, 292, 304, 304, 312, 312, 377, 377, 382, 382, 385, 385, 416, 416, 418, 418, 437, 437, 443, 443, 699, 699], "Z": [53, 53, 62, 62, 62, 68, 68, 70, 84, 84, 84, 87, 91, 91, 94, 108, 110, 113, 116, 118, 122, 122, 130, 134, 134, 137, 146, 146, 155, 155, 169, 171, 172, 174, 174, 181, 186, 186, 193, 197, 197, 200, 211, 211, 257, 263, 265, 265, 280, 292, 292, 293, 305, 305, 307, 322, 370, 370, 379, 379, 390, 391, 404, 408, 416, 416, 435, 435, 463, 489, 679, 679], "A": [61, 61, 70, 70, 77, 77, 80, 80, 85, 85, 90, 90, 92, 92, 97, 97, 103, 103, 116, 116, 121, 121, 124, 124, 139, 139, 146, 146, 150, 150, 163, 163, 172, 172, 175, 175, 183, 183, 197, 197, 205, 205, 211, 211, 260, 260, 269, 269, 281, 281, 292, 292, 307, 307, 315, 315, 377, 377, 383, 383, 387, 387, 408, 408, 409, 409, 443, 443, 468, 468, 686, 686], "R": [62, 62, 68, 68, 72, 72, 73, 73, 81, 81, 86, 86, 96, 96, 102, 102, 110, 110, 115, 115, 118, 118, 129, 129, 135, 135, 141, 141, 150, 150, 169, 169, 175, 175, 179, 179, 183, 183, 196, 196, 200, 200, 214, 214, 256, 256, 269, 269, 283, 283, 292, 292, 305, 305, 315, 315, 373, 373, 382, 382, 395, 395, 399, 399, 414, 414, 439, 439, 472, 472, 683, 683]}, "dispersion_cm-1": {"(ζ, 0, 0)": {"ζ = 0": [0, 0, 0, 61, 61, 63, 76, 80, 81, 84, 84, 92, 96, 96, 104, 108, 108, 109, 119, 121, 129, 130, 135, 136, 136, 144, 144, 144, 149, 157, 160, 162, 165, 171, 180, 182, 182, 183, 190, 191, 197, 200, 219, 238, 257, 264, 268, 277, 283, 292, 292, 292, 301, 304, 304, 317, 367, 369, 379, 391, 393, 395, 404, 421, 421, 422, 429, 432, 446, 447, 686, 703], "ζ = 1/4*": [22, 24, 42, 58, 62, 66, 68, 79, 82, 85, 85, 91, 95, 97, 102, 108, 112, 114, 114, 123, 125, 127, 127, 134, 139, 142, 146, 151, 153, 156, 159, 161, 165, 172, 177, 178, 183, 184, 191, 192, 195, 199, 223, 236, 258, 262, 270, 276, 283, 288, 292, 294, 302, 304, 307, 316, 369, 370, 379, 389, 393, 394, 407, 417, 420, 421, 432, 434, 445, 446, 689, 701], "ζ = 1/2": [44, 44, 44, 44, 70, 70, 74, 74, 80, 80, 89, 89, 96, 96, 102, 102, 113, 113, 119, 119, 121, 121, 130, 130, 142, 142, 149, 149, 155, 155, 158, 158, 169, 169, 174, 174, 184, 184, 191, 191, 197, 197, 230, 230, 259, 259, 274, 274, 284, 284, 293, 293, 304, 304, 311, 311, 371, 371, 383, 383, 394, 394, 412, 412, 420, 420, 435, 435, 445, 445, 696, 696]}, "(ζ, ζ, 0)": {"ζ = 0": [0, 0, 0, 61, 61, 63, 76, 80, 81, 84, 84, 92, 96, 96, 104, 108, 108, 109, 119, 121, 129, 130, 135, 136, 136, 144, 144, 144, 149, 157, 160, 162, 165, 171, 180, 182, 182, 183, 190, 191, 197, 200, 219, 238, 257, 264, 268, 277, 283, 292, 292, 292, 301, 304, 304, 317, 367, 369, 379, 391, 393, 395, 404, 421, 421, 422, 429, 432, 446, 447, 686, 703], "ζ = 1/4*": [31, 32, 57, 60, 63, 64, 65, 75, 78, 82, 89, 92, 97, 98, 105, 110, 111, 114, 114, 120, 123, 125, 132, 132, 136, 137, 148, 151, 151, 155, 161, 162, 166, 168, 173, 176, 185, 185, 192, 194, 198, 201, 219, 231, 258, 263, 272, 278, 283, 286, 292, 293, 303, 304, 308, 315, 371, 374, 378, 388, 391, 391, 410, 417, 420, 420, 434, 434, 445, 445, 692, 701], "ζ = 1/2": [52, 52, 57, 57, 61, 61, 61, 61, 93, 93, 95, 95, 102, 102, 104, 104, 113, 113, 116, 116, 118, 118, 134, 134, 136, 136, 144, 144, 150, 150, 164, 164, 165, 165, 172, 172, 186, 186, 197, 197, 204, 204, 217, 217, 261, 261, 279, 279, 282, 282, 292, 292, 304, 304, 312, 312, 377, 377, 382, 382, 385, 385, 416, 416, 418, 418, 437, 437, 443, 443, 699, 699]}, "(0, 0, ζ)": {"ζ = 0": [0, 0, 0, 61, 61, 63, 76, 80, 80, 84, 84, 92, 96, 96, 104, 108, 108, 109, 119, 119, 129, 135, 135, 136, 142, 144, 144, 149, 157, 157, 161, 162, 165, 165, 180, 180, 182, 183, 190, 191, 197, 200, 219, 219, 257, 264, 268, 268, 283, 292, 292, 292, 301, 304, 304, 329, 367, 367, 379, 379, 391, 393, 395, 421, 422, 422, 429, 429, 446, 485, 686, 686], "ζ = 1/4*": [31, 31, 62, 62, 62, 64, 76, 76, 79, 82, 83, 83, 95, 100, 101, 102, 102, 111, 118, 120, 120, 129, 133, 133, 139, 149, 149, 152, 153, 153, 158, 170, 171, 171, 176, 182, 182, 182, 192, 193, 198, 200, 215, 215, 257, 263, 266, 266, 281, 292, 292, 293, 304, 305, 305, 326, 369, 369, 379, 379, 390, 392, 398, 416, 418, 420, 432, 432, 456, 487, 682, 682], "ζ = 1/2": [53, 53, 62, 62, 62, 68, 68, 70, 84, 84, 84, 87, 91, 91, 94, 108, 110, 113, 116, 118, 122, 122, 130, 134, 134, 137, 146, 146, 155, 155, 169, 171, 172, 174, 174, 181, 186, 186, 193, 197, 197, 200, 211, 211, 257, 263, 265, 265, 280, 292, 292, 293, 305, 305, 307, 322, 370, 370, 379, 379, 390, 391, 404, 408, 416, 416, 435, 435, 463, 489, 679, 679]}}, "density_of_states": {"bin_width_cm-1": 40, "percent_of_modes": [1, 11, 16, 14, 15, 4, 6, 11, 0, 9, 7, 3, 0, 0, 0, 0, 0, 3]}, "mean_frequency_cm-1": 226, "mean_frequency_by_element_cm-1": {"Sr": 108, "Zn": 150, "Ge": 231, "O": 410, "S": 245}, "debye_temperature_of_the_mean_frequency_K": 433, "widest_gap_cm-1": 190, "branch_groups": [{"branches": 44, "range_cm-1": [0, 238], "kinetic_energy_percent": {"S": 43, "Sr": 27, "Ge": 16, "Zn": 11}}, {"branches": 8, "range_cm-1": [256, 294], "kinetic_energy_percent": {"S": 64, "O": 17, "Ge": 12}}, {"branches": 4, "range_cm-1": [301, 329], "kinetic_energy_percent": {"S": 73, "Zn": 13, "Ge": 11}}, {"branches": 10, "range_cm-1": [367, 422], "kinetic_energy_percent": {"S": 70, "Ge": 18, "O": 11}}, {"branches": 4, "range_cm-1": [429, 489], "kinetic_energy_percent": {"S": 52, "Ge": 38}}, {"branches": 2, "range_cm-1": [679, 703], "kinetic_energy_percent": {"O": 92}}], "zero_point_energy_meV_per_atom": 42.0, "vibrational_free_energy_meV_per_atom": {"50 K": 41, "100 K": 38, "200 K": 22, "298 K": -4, "600 K": -124, "1000 K": -342}, "vibrational_entropy_J_per_K_mol_atoms": {"50 K": 3.1, "100 K": 9.7, "200 K": 21.1, "298 K": 29.5, "600 K": 45.8, "1000 K": 58.3}, "isochoric_heat_capacity_J_per_K_mol_atoms": {"50 K": 6.2, "100 K": 13.0, "200 K": 19.6, "298 K": 22.1, "600 K": 24.1, "1000 K": 24.6}, "isochoric_specific_heat_at_298_K_J_per_g_K": 0.446, "mean_on_site_force_constant_N_per_m": {"Sr": 71, "Zn": 113, "Ge": 319, "O": 200, "S": 138}, "rms_displacement_along_one_axis_at_298_K_Å": {"Sr": 0.109, "Zn": 0.104, "Ge": 0.089, "O": 0.112, "S": 0.105}, "rms_displacement_along_one_axis_at_0_K_Å": {"Sr": 0.046, "Zn": 0.047, "Ge": 0.04, "O": 0.063, "S": 0.054}, "rms_displacement_by_axis_at_298_K_Å": {"Sr": {"c": 0.113, "perpendicular to c": 0.107}, "Zn": {"c": 0.104, "perpendicular to c": 0.104}, "Ge": {"c": 0.086, "perpendicular to c": 0.09}, "O": {"c": 0.101, "perpendicular to c": 0.117}, "S": {"c": 0.097, "perpendicular to c": 0.109}}}, "structure": {"cell": {"a": 9.443, "c": 6.205}, "sites": [["Sr", "4e", 0.1584, 0.6584, 0.4998], ["Zn", "2a", 0, 0, 0], ["Ge", "4e", 0.3735, 0.8735, 0.0768], ["O", "2c", 0, 0.5, 0.8047], ["S", "4e", 0.3658, 0.8658, 0.7306], ["S", "8f", 0.0625, 0.1759, 0.7568]], "relaxed_in": "r²SCAN", "starting_structure": "a measured one from the Crystallography Open Database"}, "ground_state": {"method": "r²SCAN", "program": "dft", "energy_above_hull_meV_per_atom": 0, "magnetic_order": "none"}, "notes_on_the_results": {"notes": ["The zone's boundary is listed only where a wave doubles the cell. The softest mode there has 32% of its kinetic energy on Sr, 29% on S, 25% on Ge and 10% on Zn. O moves furthest."]}, "run_times": {"this_property": ["r²SCAN single point (24 atoms, 32 k-points): 41 s on 4 vCPUs (AMD EPYC).", "r²SCAN single point, 92 runs: from 12 s (24 atoms, 32 k-points) to 58 s (48 atoms, 16 k-points) on 16 vCPUs (AMD EPYC), summing to 40 min.", "r²SCAN DFPT permittivity and Born charges with their ground state (24 atoms, 24 k-points, further k-points of its own for the field's response): 32 s on 16 vCPUs (AMD EPYC).", "phonopy, phonon spectrum and thermal properties from given force constants (24 atoms): 4 s on 4 vCPUs (AMD EPYC).", "phonopy, phonon density of states from given force constants (24 atoms): 2 s on 4 vCPUs (AMD EPYC).", "phonopy, phonon dispersion from given force constants (24 atoms): 2 s on 4 vCPUs (AMD EPYC).", "Together these used 11 vCPU-hours."]}}